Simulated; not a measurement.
{"material": "Br in Ru", "family": "solutes and basal stacking faults in ruthenium and titanium", "design": {"metal": "Ru", "solute": "Br"}, "subject": "A solute's effect on the basal stacking fault I₂ of an hcp metal", "method": "The DFT code: r²SCAN with PAW at 420 eV and Gaussian smearing of 0.2 eV, extrapolated to none. Periodic stacks of six basal layers of four atoms, with and without the intrinsic fault I₂, have their atoms relaxed in a fixed cell, on a mesh of 17×17×6 k-points in Ru and 15×15×6 in Ti. A solute's volume comes from the stress in a crystal of 96 atoms, which the learned potential PET-OMat (for Ru) or PET-MAD (for Ti) relaxes first. V, Cr, Mn, Fe and Co are given a starting spin. If that potential finds that a rattle lowers any stack with the solute, all four start from its rattled minima, on a coarser mesh.", "check_against_measurements": {"summary": "No measured slope was found for any hcp metal, so the checks are on others. Five solutes' slopes in Cu and Ag were off by 60% of their size, and the ratio between two pure fcc metals' faults by about 30%. A sixth slope, of Mg in Al (Kritzinger 1967), whose measured change is within its own error, was missed by 36 mJ/m² for each at.%. The one hcp metal with a measured fault, Co, came out with the wrong sign (−75 mJ/m², against 27, Korner 1983), and so isn't offered.", "properties": {"slope of the stacking-fault energy": {"bar": "unchecked", "least_change_taken_as_resolved": "20 mJ/m² per at.%"}}}, "limits": "All is at 0 K. The solute takes the place of a metal atom and lies at random, so it doesn't gather at the fault, and whether it would dissolve or precipitate isn't tested. Each solute has six images of itself two bond lengths away in its layer, with their spins parallel, and the slope is that between 0 and 4.2 at.%. A solute with spin starts from one state in each cell, and no lower one is sought.", "values": [{"property": "volume that one dissolved atom adds", "value": 5.021, "unit": "Å³"}, {"property": "stacking-fault energy of the pure metal", "value": 702.062, "unit": "mJ/m²"}, {"property": "slope of the stacking-fault energy", "value": -49.081, "unit": "mJ/m² per at.%"}], "report": "Ru is hcp here, with a = 2.704 Å, c = 4.262 Å and a bulk modulus of 339 GPa.\nIn the grain, Br (in place of one Ru, 12 neighbours at 2.70–2.78 Å and the next at 3.77) changes the volume by +5.02 Å³, or +37% of one Ru atom's. The learned potential PET-OMat relaxed that cell, and r²SCAN relaxed it further.\nAt 0 K, the intrinsic stacking fault of pure Ru costs 702.1 mJ/m². With Br as a quarter of the first, second or third layer from the fault, it costs 274.5, 510.1 or 708.1. Their mean, 497.6, stands for a random solution of 4.2 at.%, at that solution's own volume, so each at.% changes the fault's energy by -49.08 mJ/m².\nIn the learned potential PET-OMat a rattle lowers at least one of the stacks with Br, so DFT relaxed all four from that potential's rattled minima. Br ends 0.48 Å from the centre of its neighbours with no fault, and 0.54, 0.46 and 0.48 Å with one.", "cells": [{"cell": "clean grain", "k_mesh": [5, 5, 5], "energy_eV": -565507.420461315, "stress_GPa": [[-0.1759, 0.0, -0.0], [0.0, -0.1759, -0.0], [-0.0, -0.0, -0.1115]], "total_site_moment_bohr_magnetons": 0.0, "start_made_by": "the ideal lattice", "start_angstrom": {"symbols": ["Ru", "Ru", "Ru", "Ru", "Ru", "Ru", "Ru", "Ru", "Ru", "Ru", "Ru", "Ru", "Ru", "Ru", "Ru", "Ru", "Ru", "Ru", "Ru", "Ru", "Ru", "Ru", "Ru", "Ru", "Ru", "Ru", "Ru", "Ru", "Ru", "Ru", "Ru", "Ru", "Ru", "Ru", "Ru", "Ru", "Ru", "Ru", "Ru", "Ru", "Ru", "Ru", "Ru", "Ru", "Ru", "Ru", "Ru", "Ru", "Ru", "Ru", "Ru", "Ru", "Ru", "Ru", "Ru", "Ru", "Ru", "Ru", "Ru", "Ru", "Ru", "Ru", "Ru", "Ru", "Ru", "Ru", "Ru", "Ru", "Ru", "Ru", "Ru", "Ru", "Ru", "Ru", "Ru", "Ru", "Ru", "Ru", "Ru", "Ru", "Ru", "Ru", "Ru", "Ru", "Ru", "Ru", "Ru", "Ru", "Ru", "Ru", "Ru", "Ru", "Ru", "Ru", "Ru", "Ru"], "cell": [[10.8148, 0.0, 0.0], [-5.4074, 9.365892, 0.0], [0.0, 0.0, 12.7848]], "positions": [[0.0, 0.0, 0.0], [0.0, 1.560982, 2.1308], [0.0, 0.0, 4.2616], [0.0, 1.560982, 6.3924], [0.0, 0.0, 8.5232], [0.0, 1.560982, 10.654], [-1.35185, 2.341473, 0.0], [-1.35185, 3.902455, 2.1308], [-1.35185, 2.341473, 4.2616], [-1.35185, 3.902455, 6.3924], [-1.35185, 2.341473, 8.5232], [-1.35185, 3.902455, 10.654], [-2.7037, 4.682946, 0.0], [-2.7037, 6.243928, 2.1308], [-2.7037, 4.682946, 4.2616], [-2.7037, 6.243928, 6.3924], [-2.7037, 4.682946, 8.5232], [-2.7037, 6.243928, 10.654], [-4.05555, 7.024419, 0.0], [-4.05555, 8.585401, 2.1308], [-4.05555, 7.024419, 4.2616], [-4.05555, 8.585401, 6.3924], [-4.05555, 7.024419, 8.5232], [-4.05555, 8.585401, 10.654], [2.7037, 0.0, 0.0], [2.7037, 1.560982, 2.1308], [2.7037, 0.0, 4.2616], [2.7037, 1.560982, 6.3924], [2.7037, 0.0, 8.5232], [2.7037, 1.560982, 10.654], [1.35185, 2.341473, 0.0], [1.35185, 3.902455, 2.1308], [1.35185, 2.341473, 4.2616], [1.35185, 3.902455, 6.3924], [1.35185, 2.341473, 8.5232], [1.35185, 3.902455, 10.654], [0.0, 4.682946, 0.0], [0.0, 6.243928, 2.1308], [0.0, 4.682946, 4.2616], [0.0, 6.243928, 6.3924], [0.0, 4.682946, 8.5232], [0.0, 6.243928, 10.654], [-1.35185, 7.024419, 0.0], [-1.35185, 8.585401, 2.1308], [-1.35185, 7.024419, 4.2616], [-1.35185, 8.585401, 6.3924], [-1.35185, 7.024419, 8.5232], [-1.35185, 8.585401, 10.654], [5.4074, 0.0, 0.0], [5.4074, 1.560982, 2.1308], [5.4074, 0.0, 4.2616], [5.4074, 1.560982, 6.3924], [5.4074, 0.0, 8.5232], [5.4074, 1.560982, 10.654], [4.05555, 2.341473, 0.0], [4.05555, 3.902455, 2.1308], [4.05555, 2.341473, 4.2616], [4.05555, 3.902455, 6.3924], [4.05555, 2.341473, 8.5232], [4.05555, 3.902455, 10.654], [2.7037, 4.682946, 0.0], [2.7037, 6.243928, 2.1308], [2.7037, 4.682946, 4.2616], [2.7037, 6.243928, 6.3924], [2.7037, 4.682946, 8.5232], [2.7037, 6.243928, 10.654], [1.35185, 7.024419, 0.0], [1.35185, 8.585401, 2.1308], [1.35185, 7.024419, 4.2616], [1.35185, 8.585401, 6.3924], [1.35185, 7.024419, 8.5232], [1.35185, 8.585401, 10.654], [8.1111, 0.0, 0.0], [8.1111, 1.560982, 2.1308], [8.1111, 0.0, 4.2616], [8.1111, 1.560982, 6.3924], [8.1111, 0.0, 8.5232], [8.1111, 1.560982, 10.654], [6.75925, 2.341473, 0.0], [6.75925, 3.902455, 2.1308], [6.75925, 2.341473, 4.2616], [6.75925, 3.902455, 6.3924], [6.75925, 2.341473, 8.5232], [6.75925, 3.902455, 10.654], [5.4074, 4.682946, 0.0], [5.4074, 6.243928, 2.1308], [5.4074, 4.682946, 4.2616], [5.4074, 6.243928, 6.3924], [5.4074, 4.682946, 8.5232], [5.4074, 6.243928, 10.654], [4.05555, 7.024419, 0.0], [4.05555, 8.585401, 2.1308], [4.05555, 7.024419, 4.2616], [4.05555, 8.585401, 6.3924], [4.05555, 7.024419, 8.5232], [4.05555, 8.585401, 10.654]]}, "relaxed_by_dft_angstrom": {"symbols": ["Ru", "Ru", "Ru", "Ru", "Ru", "Ru", "Ru", "Ru", "Ru", "Ru", "Ru", "Ru", "Ru", "Ru", "Ru", "Ru", "Ru", "Ru", "Ru", "Ru", "Ru", "Ru", "Ru", "Ru", "Ru", "Ru", "Ru", "Ru", "Ru", "Ru", "Ru", "Ru", "Ru", "Ru", "Ru", "Ru", "Ru", "Ru", "Ru", "Ru", "Ru", "Ru", "Ru", "Ru", "Ru", "Ru", "Ru", "Ru", "Ru", "Ru", "Ru", "Ru", "Ru", "Ru", "Ru", "Ru", "Ru", "Ru", "Ru", "Ru", "Ru", "Ru", "Ru", "Ru", "Ru", "Ru", "Ru", "Ru", "Ru", "Ru", "Ru", "Ru", "Ru", "Ru", "Ru", "Ru", "Ru", "Ru", "Ru", "Ru", "Ru", "Ru", "Ru", "Ru", "Ru", "Ru", "Ru", "Ru", "Ru", "Ru", "Ru", "Ru", "Ru", "Ru", "Ru", "Ru"], "cell": [[10.8148, 0.0, 0.0], [-5.4074, 9.365892, 0.0], [0.0, 0.0, 12.7848]], "positions": [[-0.0, -0.0, -0.0], [0.0, 1.560982, 2.1308], [-0.0, -0.0, 4.2616], [0.0, 1.560982, 6.3924], [-0.0, -0.0, 8.5232], [0.0, 1.560982, 10.654], [-1.35185, 2.341473, -0.0], [-1.35185, 3.902455, 2.1308], [-1.35185, 2.341473, 4.2616], [-1.35185, 3.902455, 6.3924], [-1.35185, 2.341473, 8.5232], [-1.35185, 3.902455, 10.654], [-2.7037, 4.682946, -0.0], [-2.7037, 6.243928, 2.1308], [-2.7037, 4.682946, 4.2616], [-2.7037, 6.243928, 6.3924], [-2.7037, 4.682946, 8.5232], [-2.7037, 6.243928, 10.654], [-4.05555, 7.024419, -0.0], [-4.05555, 8.585401, 2.1308], [-4.05555, 7.024419, 4.2616], [-4.05555, 8.585401, 6.3924], [-4.05555, 7.024419, 8.5232], [-4.05555, 8.585401, 10.654], [2.7037, -0.0, -0.0], [2.7037, 1.560982, 2.1308], [2.7037, -0.0, 4.2616], [2.7037, 1.560982, 6.3924], [2.7037, -0.0, 8.5232], [2.7037, 1.560982, 10.654], [1.35185, 2.341473, -0.0], [1.35185, 3.902455, 2.1308], [1.35185, 2.341473, 4.2616], [1.35185, 3.902455, 6.3924], [1.35185, 2.341473, 8.5232], [1.35185, 3.902455, 10.654], [-0.0, 4.682946, -0.0], [0.0, 6.243928, 2.1308], [-0.0, 4.682946, 4.2616], [0.0, 6.243928, 6.3924], [-0.0, 4.682946, 8.5232], [0.0, 6.243928, 10.654], [-1.35185, 7.024419, -0.0], [-1.35185, 8.585401, 2.1308], [-1.35185, 7.024419, 4.2616], [-1.35185, 8.585401, 6.3924], [-1.35185, 7.024419, 8.5232], [-1.35185, 8.585401, 10.654], [5.4074, -0.0, -0.0], [5.4074, 1.560982, 2.1308], [5.4074, -0.0, 4.2616], [5.4074, 1.560982, 6.3924], [5.4074, -0.0, 8.5232], [5.4074, 1.560982, 10.654], [4.05555, 2.341473, -0.0], [4.05555, 3.902455, 2.1308], [4.05555, 2.341473, 4.2616], [4.05555, 3.902455, 6.3924], [4.05555, 2.341473, 8.5232], [4.05555, 3.902455, 10.654], [2.7037, 4.682946, -0.0], [2.7037, 6.243928, 2.1308], [2.7037, 4.682946, 4.2616], [2.7037, 6.243928, 6.3924], [2.7037, 4.682946, 8.5232], [2.7037, 6.243928, 10.654], [1.35185, 7.024419, -0.0], [1.35185, 8.585401, 2.1308], [1.35185, 7.024419, 4.2616], [1.35185, 8.585401, 6.3924], [1.35185, 7.024419, 8.5232], [1.35185, 8.585401, 10.654], [8.1111, -0.0, -0.0], [8.1111, 1.560982, 2.1308], [8.1111, -0.0, 4.2616], [8.1111, 1.560982, 6.3924], [8.1111, -0.0, 8.5232], [8.1111, 1.560982, 10.654], [6.75925, 2.341473, -0.0], [6.75925, 3.902455, 2.1308], [6.75925, 2.341473, 4.2616], [6.75925, 3.902455, 6.3924], [6.75925, 2.341473, 8.5232], [6.75925, 3.902455, 10.654], [5.4074, 4.682946, -0.0], [5.4074, 6.243928, 2.1308], [5.4074, 4.682946, 4.2616], [5.4074, 6.243928, 6.3924], [5.4074, 4.682946, 8.5232], [5.4074, 6.243928, 10.654], [4.05555, 7.024419, -0.0], [4.05555, 8.585401, 2.1308], [4.05555, 7.024419, 4.2616], [4.05555, 8.585401, 6.3924], [4.05555, 7.024419, 8.5232], [4.05555, 8.585401, 10.654]]}}, {"cell": "grain with one Br", "site": "in place of one Ru, 12 neighbours at 2.70–2.78 Å and the next at 3.77", "energy_from_the_grain_eV": 0.0, "k_mesh": [5, 5, 5], "energy_eV": -562405.2049093955, "stress_GPa": [[-1.3616, 0.0, -0.0], [0.0, -1.3616, -0.0], [-0.0, -0.0, -1.6822]], "total_site_moment_bohr_magnetons": 0.0, "start_made_by": "relaxation in the learned potential PET-OMat", "start_angstrom": {"symbols": ["Br", "Ru", "Ru", "Ru", "Ru", "Ru", "Ru", "Ru", "Ru", "Ru", "Ru", "Ru", "Ru", "Ru", "Ru", "Ru", "Ru", "Ru", "Ru", "Ru", "Ru", "Ru", "Ru", "Ru", "Ru", "Ru", "Ru", "Ru", "Ru", "Ru", "Ru", "Ru", "Ru", "Ru", "Ru", "Ru", "Ru", "Ru", "Ru", "Ru", "Ru", "Ru", "Ru", "Ru", "Ru", "Ru", "Ru", "Ru", "Ru", "Ru", "Ru", "Ru", "Ru", "Ru", "Ru", "Ru", "Ru", "Ru", "Ru", "Ru", "Ru", "Ru", "Ru", "Ru", "Ru", "Ru", "Ru", "Ru", "Ru", "Ru", "Ru", "Ru", "Ru", "Ru", "Ru", "Ru", "Ru", "Ru", "Ru", "Ru", "Ru", "Ru", "Ru", "Ru", "Ru", "Ru", "Ru", "Ru", "Ru", "Ru", "Ru", "Ru", "Ru", "Ru", "Ru", "Ru"], "cell": [[10.8148, 0.0, 0.0], [-5.4074, 9.365892, 0.0], [0.0, 0.0, 12.7848]], "positions": [[0.000944, 0.003896, 0.004883], [0.000944, 1.597285, 2.189258], [0.000944, 0.003896, 4.264976], [0.000944, 1.563276, 6.397283], [0.000944, 0.003896, 8.529591], [0.000944, 1.597285, 10.605308], [-1.386729, 2.405864, 0.004883], [-1.352785, 3.913205, 2.149773], [-1.3559, 2.348661, 4.275445], [-1.351475, 3.90802, 6.397283], [-1.3559, 2.348661, 8.519121], [-1.352785, 3.913205, 10.644794], [-2.693854, 4.691982, 0.004883], [-2.69776, 6.24277, 2.149773], [-2.703648, 4.686327, 4.271444], [-2.701596, 6.246497, 6.397283], [-2.703648, 4.686327, 8.523123], [-2.69776, 6.24277, 10.644794], [-4.020128, 6.967044, 0.004883], [-4.026541, 8.573094, 2.189258], [-4.054252, 7.022344, 4.275445], [-4.055994, 8.590099, 6.397283], [-4.054252, 7.022344, 8.519121], [-4.026541, 8.573094, 10.605308], [2.774946, 0.004673, 0.004883], [2.69987, 1.562122, 2.13167], [2.709992, 0.006575, 4.275445], [2.705377, 1.565301, 6.397283], [2.709992, 0.006575, 8.519121], [2.69987, 1.562122, 10.662897], [1.388618, 2.405864, 0.004883], [1.354674, 3.913205, 2.149773], [1.357788, 2.348661, 4.275445], [1.353364, 3.90802, 6.397283], [1.357788, 2.348661, 8.519121], [1.354674, 3.913205, 10.644794], [0.000944, 4.682948, 0.004883], [0.000944, 6.247824, 2.135007], [0.000944, 4.69162, 4.269995], [0.000944, 6.247824, 6.397283], [0.000944, 4.69162, 8.524572], [0.000944, 6.247824, 10.65956], [-1.354279, 7.030263, 0.004883], [-1.344031, 8.587498, 2.149773], [-1.346768, 7.025926, 4.269995], [-1.349176, 8.588956, 6.397283], [-1.346768, 7.025926, 8.524572], [-1.344031, 8.587498, 10.644794], [5.408344, -0.006383, 0.004883], [5.408344, 1.566302, 2.141297], [5.408344, 0.004927, 4.271444], [5.408344, 1.567649, 6.397283], [5.408344, 0.004927, 8.523123], [5.408344, 1.566302, 10.653269], [4.059558, 2.347138, 0.004883], [4.057727, 3.90564, 2.141297], [4.054469, 2.3442, 4.266891], [4.058893, 3.904966, 6.397283], [4.054469, 2.3442, 8.527675], [4.057727, 3.90564, 10.653269], [2.695742, 4.691982, 0.004883], [2.699649, 6.24277, 2.149773], [2.705536, 4.686327, 4.271444], [2.703484, 6.246497, 6.397283], [2.705536, 4.686327, 8.523123], [2.699649, 6.24277, 10.644794], [1.356167, 7.030263, 0.004883], [1.345919, 8.587498, 2.149773], [1.348656, 7.025926, 4.269995], [1.351064, 8.588956, 6.397283], [1.348656, 7.025926, 8.524572], [1.345919, 8.587498, 10.644794], [8.041742, 0.004673, 0.004883], [8.116818, 1.562122, 2.13167], [8.106696, 0.006575, 4.275445], [8.111312, 1.565301, 6.397283], [8.106696, 0.006575, 8.519121], [8.116818, 1.562122, 10.662897], [6.75713, 2.347138, 0.004883], [6.758961, 3.90564, 2.141297], [6.762219, 2.3442, 4.266891], [6.757795, 3.904966, 6.397283], [6.762219, 2.3442, 8.527675], [6.758961, 3.90564, 10.653269], [5.408344, 4.683305, 0.004883], [5.408344, 6.253337, 2.13167], [5.408344, 4.689181, 4.266891], [5.408344, 6.246979, 6.397283], [5.408344, 4.689181, 8.527675], [5.408344, 6.253337, 10.662897], [4.022016, 6.967044, 0.004883], [4.02843, 8.573094, 2.189258], [4.05614, 7.022344, 4.275445], [4.057882, 8.590099, 6.397283], [4.05614, 7.022344, 8.519121], [4.02843, 8.573094, 10.605308]]}, "relaxed_by_dft_angstrom": {"symbols": ["Br", "Ru", "Ru", "Ru", "Ru", "Ru", "Ru", "Ru", "Ru", "Ru", "Ru", "Ru", "Ru", "Ru", "Ru", "Ru", "Ru", "Ru", "Ru", "Ru", "Ru", "Ru", "Ru", "Ru", "Ru", "Ru", "Ru", "Ru", "Ru", "Ru", "Ru", "Ru", "Ru", "Ru", "Ru", "Ru", "Ru", "Ru", "Ru", "Ru", "Ru", "Ru", "Ru", "Ru", "Ru", "Ru", "Ru", "Ru", "Ru", "Ru", "Ru", "Ru", "Ru", "Ru", "Ru", "Ru", "Ru", "Ru", "Ru", "Ru", "Ru", "Ru", "Ru", "Ru", "Ru", "Ru", "Ru", "Ru", "Ru", "Ru", "Ru", "Ru", "Ru", "Ru", "Ru", "Ru", "Ru", "Ru", "Ru", "Ru", "Ru", "Ru", "Ru", "Ru", "Ru", "Ru", "Ru", "Ru", "Ru", "Ru", "Ru", "Ru", "Ru", "Ru", "Ru", "Ru"], "cell": [[10.8148, 0.0, 0.0], [-5.4074, 9.365892, 0.0], [0.0, 0.0, 12.7848]], "positions": [[0.000944, 0.003896, 0.004883], [0.000944, 1.599959, 2.185703], [0.000944, 0.003896, 4.262639], [0.000944, 1.565942, 6.397283], [0.000944, 0.003896, 8.531927], [0.000944, 1.599959, 10.608863], [-1.393288, 2.406537, 0.004883], [-1.353696, 3.910046, 2.146801], [-1.357146, 2.349551, 4.275213], [-1.352006, 3.910101, 6.397283], [-1.357146, 2.349551, 8.519353], [-1.353696, 3.910046, 10.647766], [-2.69696, 4.690189, 0.004883], [-2.700951, 6.24356, 2.146801], [-2.704155, 4.686035, 4.273015], [-2.700058, 6.244997, 6.397283], [-2.704155, 4.686035, 8.521552], [-2.700951, 6.24356, 10.647766], [-4.022824, 6.961028, 0.004883], [-4.024225, 8.571757, 2.185703], [-4.054104, 7.02082, 4.275213], [-4.053685, 8.588765, 6.397283], [-4.054104, 7.02082, 8.519353], [-4.024225, 8.571757, 10.608863], [2.778807, 0.010016, 0.004883], [2.697841, 1.56095, 2.135134], [2.711386, 0.00721, 4.275213], [2.70471, 1.564917, 6.397283], [2.711386, 0.00721, 8.519353], [2.697841, 1.56095, 10.659432], [1.395176, 2.406537, 0.004883], [1.355585, 3.910046, 2.146801], [1.359035, 2.349551, 4.275213], [1.353894, 3.910101, 6.397283], [1.359035, 2.349551, 8.519353], [1.355585, 3.910046, 10.647766], [0.000944, 4.67985, 0.004883], [0.000944, 6.247824, 2.138065], [0.000944, 4.688425, 4.267737], [0.000944, 6.247824, 6.397283], [0.000944, 4.688425, 8.526829], [0.000944, 6.247824, 10.656502], [-1.356961, 7.031811, 0.004883], [-1.346311, 8.589866, 2.146801], [-1.349535, 7.027524, 4.267737], [-1.347108, 8.588375, 6.397283], [-1.349535, 7.027524, 8.526829], [-1.346311, 8.589866, 10.647766], [5.408344, -0.002797, 0.004883], [5.408344, 1.566774, 2.14188], [5.408344, 0.005512, 4.273015], [5.408344, 1.568046, 6.397283], [5.408344, 0.005512, 8.521552], [5.408344, 1.566774, 10.652687], [4.055247, 2.344649, 0.004883], [4.058136, 3.905404, 2.14188], [4.053587, 2.343691, 4.26831], [4.059237, 3.904768, 6.397283], [4.053587, 2.343691, 8.526257], [4.058136, 3.905404, 10.652687], [2.698848, 4.690189, 0.004883], [2.702839, 6.24356, 2.146801], [2.706043, 4.686035, 4.273015], [2.701946, 6.244997, 6.397283], [2.706043, 4.686035, 8.521552], [2.702839, 6.24356, 10.647766], [1.35885, 7.031811, 0.004883], [1.348199, 8.589866, 2.146801], [1.351423, 7.027524, 4.267737], [1.348997, 8.588375, 6.397283], [1.351423, 7.027524, 8.526829], [1.348199, 8.589866, 10.647766], [8.037881, 0.010016, 0.004883], [8.118847, 1.56095, 2.135134], [8.105302, 0.00721, 4.275213], [8.111978, 1.564917, 6.397283], [8.105302, 0.00721, 8.519353], [8.118847, 1.56095, 10.659432], [6.761442, 2.344649, 0.004883], [6.758553, 3.905404, 2.14188], [6.763101, 2.343691, 4.26831], [6.757451, 3.904768, 6.397283], [6.763101, 2.343691, 8.526257], [6.758553, 3.905404, 10.652687], [5.408344, 4.688283, 0.004883], [5.408344, 6.25568, 2.135134], [5.408344, 4.690199, 4.26831], [5.408344, 6.247748, 6.397283], [5.408344, 4.690199, 8.526257], [5.408344, 6.25568, 10.659432], [4.024713, 6.961028, 0.004883], [4.026113, 8.571757, 2.185703], [4.055992, 7.02082, 4.275213], [4.055573, 8.588765, 6.397283], [4.055992, 7.02082, 8.519353], [4.026113, 8.571757, 10.608863]]}}, {"cell": "close-packed stack, pure, with no fault", "k_mesh": [17, 17, 6], "energy_eV": -141376.86864928063, "stress_GPa": [[-0.0061, -0.0, -0.0], [-0.0, -0.0061, 0.0], [-0.0, 0.0, -0.0593]], "total_site_moment_bohr_magnetons": 0.0, "start_made_by": "the ideal lattice", "start_angstrom": {"symbols": ["Ru", "Ru", "Ru", "Ru", "Ru", "Ru", "Ru", "Ru", "Ru", "Ru", "Ru", "Ru", "Ru", "Ru", "Ru", "Ru", "Ru", "Ru", "Ru", "Ru", "Ru", "Ru", "Ru", "Ru"], "cell": [[5.408, 0.0, 0.0], [2.704, 4.683465, 0.0], [0.0, 0.0, 12.786]], "positions": [[0.0, 0.0, 0.0], [6.76, 3.902888, 2.131], [1.352, 2.341733, 0.0], [5.408, 1.561155, 2.131], [2.704, 0.0, 0.0], [4.056, 3.902888, 2.131], [4.056, 2.341733, 0.0], [2.704, 1.561155, 2.131], [0.0, 0.0, 4.262], [6.76, 3.902888, 6.393], [1.352, 2.341733, 4.262], [5.408, 1.561155, 6.393], [2.704, 0.0, 4.262], [4.056, 3.902888, 6.393], [4.056, 2.341733, 4.262], [2.704, 1.561155, 6.393], [0.0, 0.0, 8.524], [6.76, 3.902888, 10.655], [1.352, 2.341733, 8.524], [5.408, 1.561155, 10.655], [2.704, 0.0, 8.524], [4.056, 3.902888, 10.655], [4.056, 2.341733, 8.524], [2.704, 1.561155, 10.655]]}, "relaxed_by_dft_angstrom": {"symbols": ["Ru", "Ru", "Ru", "Ru", "Ru", "Ru", "Ru", "Ru", "Ru", "Ru", "Ru", "Ru", "Ru", "Ru", "Ru", "Ru", "Ru", "Ru", "Ru", "Ru", "Ru", "Ru", "Ru", "Ru"], "cell": [[5.408, 0.0, 0.0], [2.704, 4.683465, 0.0], [0.0, 0.0, 12.786]], "positions": [[-0.0, 0.0, -0.0], [6.76, 3.902888, 2.131], [1.352, 2.341733, -0.0], [5.408, 1.561155, 2.131], [2.704, 0.0, -0.0], [4.056, 3.902888, 2.131], [4.056, 2.341733, -0.0], [2.704, 1.561155, 2.131], [-0.0, 0.0, 4.262], [6.76, 3.902888, 6.393], [1.352, 2.341733, 4.262], [5.408, 1.561155, 6.393], [2.704, 0.0, 4.262], [4.056, 3.902888, 6.393], [4.056, 2.341733, 4.262], [2.704, 1.561155, 6.393], [-0.0, 0.0, 8.524], [6.76, 3.902888, 10.655], [1.352, 2.341733, 8.524], [5.408, 1.561155, 10.655], [2.704, 0.0, 8.524], [4.056, 3.902888, 10.655], [4.056, 2.341733, 8.524], [2.704, 1.561155, 10.655]]}}, {"cell": "close-packed stack, pure, with a fault", "k_mesh": [17, 17, 6], "energy_eV": -141375.7587891387, "stress_GPa": [[0.8181, -0.0008, 0.0001], [-0.0008, 0.8171, -0.0001], [0.0001, -0.0001, -4.6224]], "total_site_moment_bohr_magnetons": 0.0, "start_made_by": "the ideal lattice", "start_angstrom": {"symbols": ["Ru", "Ru", "Ru", "Ru", "Ru", "Ru", "Ru", "Ru", "Ru", "Ru", "Ru", "Ru", "Ru", "Ru", "Ru", "Ru", "Ru", "Ru", "Ru", "Ru", "Ru", "Ru", "Ru", "Ru"], "cell": [[5.408, 0.0, 0.0], [2.704, 4.683465, 0.0], [-1.352, 0.780578, 12.786]], "positions": [[0.0, 0.0, 0.0], [6.76, 3.902888, 2.131], [1.352, 2.341733, 0.0], [5.408, 1.561155, 2.131], [2.704, 0.0, 0.0], [4.056, 3.902888, 2.131], [4.056, 2.341733, 0.0], [2.704, 1.561155, 2.131], [2.704, 4.683465, 4.262], [1.352, 3.902888, 6.393], [1.352, 2.341733, 4.262], [0.0, 1.561155, 6.393], [5.408, 4.683465, 4.262], [4.056, 3.902888, 6.393], [4.056, 2.341733, 4.262], [2.704, 1.561155, 6.393], [2.704, 4.683465, 8.524], [1.352, 3.902888, 10.655], [1.352, 2.341733, 8.524], [0.0, 1.561155, 10.655], [5.408, 4.683465, 8.524], [4.056, 3.902888, 10.655], [4.056, 2.341733, 8.524], [2.704, 1.561155, 10.655]]}, "relaxed_by_dft_angstrom": {"symbols": ["Ru", "Ru", "Ru", "Ru", "Ru", "Ru", "Ru", "Ru", "Ru", "Ru", "Ru", "Ru", "Ru", "Ru", "Ru", "Ru", "Ru", "Ru", "Ru", "Ru", "Ru", "Ru", "Ru", "Ru"], "cell": [[5.408, 0.0, 0.0], [2.704, 4.683465, 0.0], [-1.352, 0.780578, 12.786]], "positions": [[3.4e-05, -2e-05, 0.042559], [6.760016, 3.902878, 2.158645], [1.352034, 2.341713, 0.042559], [5.408016, 1.561146, 2.158645], [2.704034, -2e-05, 0.042559], [4.056016, 3.902878, 2.158645], [4.056034, 2.341713, 0.042559], [2.704016, 1.561146, 2.158645], [2.704011, 4.683459, 4.260442], [1.351989, 3.902894, 6.394558], [1.352011, 2.341726, 4.260442], [-1.1e-05, 1.561162, 6.394558], [5.408011, 4.683459, 4.260442], [4.055989, 3.902894, 6.394558], [4.056011, 2.341726, 4.260442], [2.703989, 1.561162, 6.394558], [2.703984, 4.683475, 8.496355], [1.351966, 3.902908, 10.612441], [1.351984, 2.341742, 8.496355], [-3.4e-05, 1.561175, 10.612441], [5.407984, 4.683475, 8.496355], [4.055966, 3.902908, 10.612441], [4.055984, 2.341742, 8.496355], [2.703966, 1.561175, 10.612441]]}}, {"cell": "close-packed stack, one Br, with no fault", "k_mesh": [13, 13, 5], "energy_eV": -138274.42612839895, "stress_GPa": [[-0.167, 0.3834, -0.0], [0.3834, -0.2039, -0.0], [-0.0, -0.0, -1.7214]], "total_site_moment_bohr_magnetons": 0.0, "start_made_by": "relaxation in the learned potential PET-OMat", "start_angstrom": {"symbols": ["Br", "Ru", "Ru", "Ru", "Ru", "Ru", "Ru", "Ru", "Ru", "Ru", "Ru", "Ru", "Ru", "Ru", "Ru", "Ru", "Ru", "Ru", "Ru", "Ru", "Ru", "Ru", "Ru", "Ru"], "cell": [[5.436, 0.0, 0.0], [2.718, 4.707714, 0.0], [0.0, 0.0, 12.852]], "positions": [[-0.199296, 0.344305, -0.005568], [6.791184, 3.863646, 2.217019], [1.380779, 2.316249, -0.005568], [5.429936, 1.569771, 2.233418], [2.705517, -0.075864, -0.005568], [4.080516, 3.885006, 2.222115], [4.007863, 2.426982, -0.005568], [2.710463, 1.527051, 2.136885], [-0.001624, -0.030989, 4.292898], [6.796522, 3.891111, 6.420432], [1.370281, 2.318256, 4.304803], [5.433845, 1.537564, 6.420432], [2.71945, -0.025121, 4.303837], [4.073333, 3.894451, 6.420432], [4.060865, 2.322391, 4.306662], [2.716252, 1.534768, 6.420432], [-0.001624, -0.030989, 8.547967], [6.791184, 3.863646, 10.623846], [1.370281, 2.318256, 8.536061], [5.429936, 1.569771, 10.607447], [2.71945, -0.025121, 8.537028], [4.080516, 3.885006, 10.61875], [4.060865, 2.322391, 8.534203], [2.710463, 1.527051, 10.70398]]}, "relaxed_by_dft_angstrom": {"symbols": ["Br", "Ru", "Ru", "Ru", "Ru", "Ru", "Ru", "Ru", "Ru", "Ru", "Ru", "Ru", "Ru", "Ru", "Ru", "Ru", "Ru", "Ru", "Ru", "Ru", "Ru", "Ru", "Ru", "Ru"], "cell": [[5.436, 0.0, 0.0], [2.718, 4.707714, 0.0], [0.0, 0.0, 12.852]], "positions": [[-0.303704, 0.359561, -0.005568], [6.792292, 3.852411, 2.204383], [1.394305, 2.288359, -0.005568], [5.43746, 1.571063, 2.208664], [2.685457, -0.069098, -0.005568], [4.089302, 3.885046, 2.227965], [3.98689, 2.467448, -0.005568], [2.719412, 1.529021, 2.151942], [0.003124, -0.031967, 4.293723], [6.807352, 3.888243, 6.420432], [1.376646, 2.314739, 4.297508], [5.443317, 1.532801, 6.420432], [2.725267, -0.025039, 4.304208], [4.077488, 3.895442, 6.420432], [4.068153, 2.321882, 4.306604], [2.722544, 1.532519, 6.420432], [0.003124, -0.031967, 8.547142], [6.792292, 3.852411, 10.636482], [1.376646, 2.314739, 8.543357], [5.43746, 1.571063, 10.632201], [2.725267, -0.025039, 8.536657], [4.089302, 3.885046, 10.612899], [4.068153, 2.321882, 8.534261], [2.719412, 1.529021, 10.688923]]}}, {"cell": "close-packed stack, one Br in layer 1 from a fault", "k_mesh": [13, 13, 5], "energy_eV": -138273.98760666436, "stress_GPa": [[0.1592, 0.095, -0.5794], [0.095, -0.2011, -0.1251], [-0.5794, -0.1251, -5.7367]], "total_site_moment_bohr_magnetons": 0.0, "start_made_by": "relaxation in the learned potential PET-OMat", "start_angstrom": {"symbols": ["Br", "Ru", "Ru", "Ru", "Ru", "Ru", "Ru", "Ru", "Ru", "Ru", "Ru", "Ru", "Ru", "Ru", "Ru", "Ru", "Ru", "Ru", "Ru", "Ru", "Ru", "Ru", "Ru", "Ru"], "cell": [[5.436, 0.0, 0.0], [2.718, 4.707714, 0.0], [-1.359, 0.784619, 12.852]], "positions": [[-0.187102, 0.405344, -0.073262], [6.803817, 3.858254, 2.238847], [1.398992, 2.330605, 0.018337], [5.433419, 1.551612, 2.257114], [2.722216, -0.09696, 0.075328], [4.072149, 3.88725, 2.230865], [3.981526, 2.481844, 0.032815], [2.71629, 1.529134, 2.174441], [2.717616, 4.670947, 4.30145], [1.356064, 3.890103, 6.416593], [1.364256, 2.315044, 4.311684], [-0.006629, 1.532238, 6.420174], [5.436086, 4.6767, 4.31346], [4.072101, 3.889222, 6.426068], [4.065535, 2.323261, 4.310065], [2.714536, 1.533964, 6.407136], [2.714008, 4.665309, 8.514129], [1.341182, 3.813368, 10.604168], [1.347865, 2.324063, 8.522537], [0.052714, 1.554305, 10.587658], [5.426044, 4.668421, 8.516061], [4.083731, 3.889851, 10.693761], [4.072427, 2.322568, 8.515448], [2.666128, 1.543979, 10.571509]]}, "relaxed_by_dft_angstrom": {"symbols": ["Br", "Ru", "Ru", "Ru", "Ru", "Ru", "Ru", "Ru", "Ru", "Ru", "Ru", "Ru", "Ru", "Ru", "Ru", "Ru", "Ru", "Ru", "Ru", "Ru", "Ru", "Ru", "Ru", "Ru"], "cell": [[5.436, 0.0, 0.0], [2.718, 4.707714, 0.0], [-1.359, 0.784619, 12.852]], "positions": [[-0.228689, 0.466019, -0.077838], [6.816991, 3.851467, 2.235978], [1.410222, 2.330243, 0.013801], [5.438681, 1.538309, 2.241358], [2.73604, -0.096751, 0.087165], [4.073589, 3.883915, 2.242975], [3.955571, 2.545157, 0.033451], [2.725855, 1.525732, 2.171123], [2.723819, 4.666127, 4.297414], [1.358428, 3.885323, 6.419773], [1.366929, 2.309579, 4.302368], [-0.00372, 1.525041, 6.431591], [5.442633, 4.676099, 4.313427], [4.075106, 3.884527, 6.430705], [4.074129, 2.315135, 4.305313], [2.716368, 1.532022, 6.400199], [2.714363, 4.658188, 8.509991], [1.319194, 3.818759, 10.600231], [1.344355, 2.319278, 8.529488], [0.050251, 1.540952, 10.603501], [5.424184, 4.668966, 8.519804], [4.093205, 3.874833, 10.676567], [4.069534, 2.317381, 8.522662], [2.667933, 1.524126, 10.57534]]}}, {"cell": "close-packed stack, one Br in layer 2 from a fault", "k_mesh": [13, 13, 5], "energy_eV": -138273.6114097358, "stress_GPa": [[0.2566, -0.1328, -0.3421], [-0.1328, 0.7552, 0.1633], [-0.3421, 0.1633, -5.2617]], "total_site_moment_bohr_magnetons": 0.0, "start_made_by": "relaxation in the learned potential PET-OMat", "start_angstrom": {"symbols": ["Ru", "Br", "Ru", "Ru", "Ru", "Ru", "Ru", "Ru", "Ru", "Ru", "Ru", "Ru", "Ru", "Ru", "Ru", "Ru", "Ru", "Ru", "Ru", "Ru", "Ru", "Ru", "Ru", "Ru"], "cell": [[5.436, 0.0, 0.0], [2.718, 4.707714, 0.0], [-1.359, 0.784619, 12.852]], "positions": [[0.065166, 0.058093, -0.052631], [6.390695, 3.939461, 2.090573], [1.39213, 2.298456, -0.046128], [5.478277, 1.557875, 2.195227], [2.676755, 0.048824, -0.064889], [3.962915, 3.936583, 2.188301], [4.09604, 2.346862, 0.072607], [2.751042, 1.597862, 2.189264], [2.734832, 4.723494, 4.376363], [1.371133, 3.93755, 6.43933], [1.400239, 2.355173, 4.371949], [0.011202, 1.588831, 6.459435], [5.431335, 4.727728, 4.381322], [4.085261, 3.92962, 6.44783], [4.100212, 2.358784, 4.308203], [2.737534, 1.586715, 6.448793], [2.728998, 4.718563, 8.536786], [1.346879, 3.95733, 10.662766], [1.37436, 2.371916, 8.536976], [-0.016113, 1.587329, 10.700405], [5.446842, 4.721042, 8.547042], [4.106812, 3.949958, 10.660829], [4.085597, 2.369984, 8.522867], [2.722168, 1.556205, 10.667651]]}, "relaxed_by_dft_angstrom": {"symbols": ["Ru", "Br", "Ru", "Ru", "Ru", "Ru", "Ru", "Ru", "Ru", "Ru", "Ru", "Ru", "Ru", "Ru", "Ru", "Ru", "Ru", "Ru", "Ru", "Ru", "Ru", "Ru", "Ru", "Ru"], "cell": [[5.436, 0.0, 0.0], [2.718, 4.707714, 0.0], [-1.359, 0.784619, 12.852]], "positions": [[0.054311, 0.062221, -0.056714], [6.359759, 3.874056, 2.054728], [1.405951, 2.30469, -0.023011], [5.470185, 1.545896, 2.190447], [2.673221, 0.067694, -0.041223], [3.949907, 3.92426, 2.189385], [4.105536, 2.35236, 0.051098], [2.788175, 1.595601, 2.191604], [2.738978, 4.725038, 4.374365], [1.376194, 3.936035, 6.432927], [1.407583, 2.35303, 4.353432], [0.015017, 1.588749, 6.46636], [5.433067, 4.731206, 4.365704], [4.084633, 3.933525, 6.454347], [4.109148, 2.364808, 4.324334], [2.741397, 1.591478, 6.448049], [2.727386, 4.722058, 8.548595], [1.340695, 3.966016, 10.653084], [1.375258, 2.378514, 8.54264], [-0.039884, 1.596776, 10.703287], [5.449018, 4.725315, 8.548158], [4.106288, 3.957318, 10.666555], [4.086932, 2.374629, 8.526616], [2.721558, 1.552963, 10.676103]]}}, {"cell": "close-packed stack, one Br in layer 3 from a fault", "k_mesh": [13, 13, 5], "energy_eV": -138273.2951603337, "stress_GPa": [[1.0414, -0.1473, -0.0573], [-0.1473, 0.4591, -0.0272], [-0.0573, -0.0272, -5.8259]], "total_site_moment_bohr_magnetons": 0.0, "start_made_by": "relaxation in the learned potential PET-OMat", "start_angstrom": {"symbols": ["Ru", "Ru", "Ru", "Ru", "Ru", "Ru", "Ru", "Ru", "Br", "Ru", "Ru", "Ru", "Ru", "Ru", "Ru", "Ru", "Ru", "Ru", "Ru", "Ru", "Ru", "Ru", "Ru", "Ru"], "cell": [[5.436, 0.0, 0.0], [2.718, 4.707714, 0.0], [-1.359, 0.784619, 12.852]], "positions": [[0.002973, 0.000864, 0.03576], [6.76654, 3.908013, 2.08409], [1.344961, 2.353744, 0.004237], [5.432313, 1.576395, 2.097188], [2.707659, -0.003354, 0.008813], [4.100351, 3.946136, 2.099244], [4.081212, 2.374109, 0.010069], [2.726821, 1.575399, 2.171669], [2.505277, 4.34601, 4.288907], [1.327996, 3.90614, 6.505337], [1.295978, 2.247886, 4.28043], [-0.003766, 1.576667, 6.492473], [5.430474, 4.736132, 4.280511], [4.096854, 3.938846, 6.491877], [4.114923, 2.367769, 4.2785], [2.724856, 1.572037, 6.41667], [2.712382, 4.709761, 8.540926], [1.347148, 3.909619, 10.66398], [1.360851, 2.344168, 8.554719], [0.001395, 1.583756, 10.658764], [5.42993, 4.72503, 8.553847], [4.081939, 3.924381, 10.671249], [4.066624, 2.356248, 8.550111], [2.709353, 1.584645, 10.647053]]}, "relaxed_by_dft_angstrom": {"symbols": ["Ru", "Ru", "Ru", "Ru", "Ru", "Ru", "Ru", "Ru", "Br", "Ru", "Ru", "Ru", "Ru", "Ru", "Ru", "Ru", "Ru", "Ru", "Ru", "Ru", "Ru", "Ru", "Ru", "Ru"], "cell": [[5.436, 0.0, 0.0], [2.718, 4.707714, 0.0], [-1.359, 0.784619, 12.852]], "positions": [[0.005385, 0.017303, 0.036758], [6.755886, 3.908373, 2.101281], [1.326321, 2.349494, 0.00283], [5.422067, 1.58004, 2.086031], [2.69702, 0.002449, 0.019114], [4.101361, 3.946313, 2.109527], [4.078378, 2.373925, 0.009998], [2.719882, 1.581922, 2.15602], [2.550757, 4.253845, 4.233119], [1.33464, 3.919646, 6.484837], [1.275299, 2.215798, 4.284302], [-0.003507, 1.585051, 6.504729], [5.444747, 4.766214, 4.284697], [4.106293, 3.949131, 6.485174], [4.125392, 2.342689, 4.285913], [2.721242, 1.580529, 6.442483], [2.71374, 4.714683, 8.546551], [1.340284, 3.915369, 10.662658], [1.358925, 2.35667, 8.559441], [0.011696, 1.587882, 10.664924], [5.432538, 4.729721, 8.548102], [4.082912, 3.935408, 10.676977], [4.066322, 2.36251, 8.555836], [2.697463, 1.585436, 10.645121]]}}], "run_times": ["r²SCAN lattice constants in the DFT code (2 atoms): 54 s on 16 vCPUs (Intel Xeon).", "r²SCAN equation of state in the DFT code (2 atoms): 19 s on 16 vCPUs (AMD EPYC).", "vibrations with the learned potential PET-OMat (96 atoms): 56 s on 16 vCPUs (AMD EPYC).", "search for sites, and vibrations, with the learned potential PET-OMat (96 atoms): 68 s on 16 vCPUs (Intel Xeon).", "r²SCAN relaxation, 7 runs (24 to 96 atoms): 39 to 1,566 s each on 16 vCPUs (AMD EPYC, Intel Xeon).", "r²SCAN relaxation (24 atoms): 171 s on 60 vCPUs (AMD EPYC).", "search for states of lower symmetry with the learned potential PET-OMat (24 atoms): 28 s on 16 vCPUs (Intel Xeon)."]}